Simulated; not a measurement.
{"formula": "Nb4CrSi3", "space_group": "I4/mcm", "property": "Bader charges", "method": {"name": "r²SCAN, with Bader's analysis of the density", "program": "our DFT code", "known_error": "In our tests on over 100 crystals, our DFT code's and VASP's mean charges of an element differed by 0.01 e in the median, and by about 0.3 e at most, in perchlorates, where our DFT code's match a calculation with all the electrons."}, "notes": ["Sites are numbered by element in the order of the structure's list, and are given only where an element's atoms differ by 0.05 e or more.", "A Bader charge is not an oxidation state: in a salt it's usually smaller, and in an alloy it also counts how the atoms share the space.", "Our own script averages the atoms' charges, and gives any maximum of the density on a bond between two like atoms of a non-metal or metalloid to those atoms.", "Electrons between the atoms, as in an electride, count as an atom's unless the density has a maximum there.", "The remaining notes are on the crystal's structure and ground state.", "r²SCAN can give a metal moments that are too large, or that the real one lacks, and can choose the wrong order."], "values": {"mean_charges_e": {"Nb": 0.8, "Cr": 0.43, "Si": -1.21}, "charges_of_unlike_sites_e": {"Si1": -1.1, "Si2": -1.26}, "mean_basin_volumes_Å3": {"Nb": 14.7, "Cr": 12.1, "Si": 17.2}}, "structure": {"cell": {"a": 9.96, "c": 4.938}, "sites": [["Nb", "16k", 0.0808, 0.2186, 0], ["Cr", "4b", 0, 0.5, 0.25], ["Si", "4a", 0, 0, 0.25], ["Si", "8h", 0.1566, 0.6566, 0]], "relaxed_in": "r²SCAN", "starting_structure": "a calculated one from the Materials Project"}, "ground_state": {"method": "r²SCAN", "program": "our DFT code", "energy_above_hull_meV_per_atom": 0, "magnetic_order": "antiferromagnetic"}, "run_times": {"this_property": ["Our DFT code, r²SCAN single point with Bader charges (32 atoms, 180 k-points, spin-polarised): 39 s on 16 vCPUs (AMD EPYC)."]}}